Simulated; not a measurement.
{"material": "monolayer PtS₂ on Td-WTe₂", "family": "contacts to monolayer semiconductors", "design": {"channel": "PtS2", "contact": "Td-WTe2", "face": null}, "system": "monolayer PtS₂ on Td-WTe₂", "channel": "PtS₂", "contact": "Td-WTe₂", "contact_structure": "Td, of 1T′ sheets", "contact_face": "(001)", "method": "One unstrained sheet on a slab of the contact, relaxed in r²SCAN+rVV10 by our DFT code, with 0.1 eV of Gaussian smearing, from a structure that the learned potential PET-MAD had chosen and relaxed. The free sheet's HSE06 band edges, with spin–orbit shifts from r²SCAN in VASP, are placed by the electrostatic potential at the sheet's innermost atoms. The values are the cells' weighted mean.", "check_against_measurements": {"summary": "Against published spectra of 18 monolayers on clean conductors (such as those of Bruix et al.), hole barriers were 0.20 eV off (root mean square, and 0.64 at worst), and the change from one channel to another 0.13 eV off, while three monolayer transistors' electron barriers (Xing et al. and Liu et al.) were 0.16 to 0.63 eV under the calculated ones. The change from one contact to another is much less sure: in those spectra it was 0.23 eV off, no better than predicting no change (0.20), and in devices, mostly of thicker flakes that were calculated as one sheet, it was 0.34 eV off against 0.42, a gain that rests on one laboratory's series, with only 5 of 14 large calculated changes measured at half their size or more. One more measured contact gave no result, as its relaxation didn't settle. A later comparison, with one spectrum each of MoSSe, WSSe, PtTe₂, phosphorene, arsenene and PbI₂ (such as that of Sakano et al.), was worse: their hole barriers were 0.38 eV off (0.73 for phosphorene), and a change of channel 0.41 eV, against 0.73 for predicting none. Beyond those, only the dichalcogenides of Mo and W, PtSe₂, InSe and GaSe were compared. The other properties, the metallic compounds and most of the other contacts weren't.", "properties": {"electron barrier": {"bar": "missed, with an error of 0.23 eV in a change of contact in spectra, against 0.20 for predicting no change, though it met the bar in devices and, over all the spectra, for a change of channel", "least_change_taken_as_resolved": "0.45 eV"}, "hole barrier": {"bar": "missed, with an error of 0.23 eV in a change of contact in spectra, against 0.20 for predicting no change, though it met the bar in devices and, over all the spectra, for a change of channel", "least_change_taken_as_resolved": "0.45 eV"}}, "failed": {"a barrier's change between two contacts, against spectra": "an error in a change of 0.23 eV, against a bar of 0.40 and 0.20 for predicting no change, though it beat that against devices"}}, "limits": "This is an ideal, clean and static contact to an undoped sheet, unlike a metal that is evaporated straight onto one. The free sheet's edges are moved rigidly, which leaves out the contact's screening of the gap and the mixing of their states. Barriers read from transistors can be far lower. Only pure Fe, Co and Ni have spin, and no charge density wave is looked for. The sheet can shift one thin slab's work function by up to about 0.3 eV.", "definitions": "The electron barrier is the sheet's conduction edge less the Fermi level, and the hole barrier the Fermi level less its valence edge. The spacing is between the two facing planes of atoms. The work of separation parts the two without letting either relax.", "free_sheet": {"structure": "1T", "lattice_A": [3.523, 3.523], "ionisation_energy_eV": 6.964, "electron_affinity_eV": 4.313}, "values": {"electron_barrier_eV": 0.608, "hole_barrier_eV": 2.043, "work_function_of_slab_underside_eV": 4.686, "vacuum_level_change_on_adding_sheet_eV": 0.236, "rigid_work_of_separation_J_per_m2": 0.308, "spacing_between_outer_planes_A": 3.111}, "cells": [{"contact_thickness": "2 layers", "contact_strains": [0.0071, -0.0278], "area_A2": 21.5, "weight": 1, "values": {"electron_barrier_eV": 0.608, "hole_barrier_eV": 2.043, "work_function_of_slab_underside_eV": 4.686, "vacuum_level_change_on_adding_sheet_eV": 0.236, "rigid_work_of_separation_J_per_m2": 0.308, "spacing_between_outer_planes_A": 3.111}, "largest_force_eV_per_A": 0.013, "structure_from_learned_potential": {"cell_A": [[3.523, 0.0, 0.0], [0.0, 6.103, 0.0], [0.0, 0.0, 31.34]], "symbols": ["Pt", "S", "S", "Pt", "S", "S", "Te", "Te", "W", "W", "Te", "Te", "Te", "Te", "W", "W", "Te", "Te"], "positions_A": [[3.512, 5.984, 23.087], [3.511, 8.021, 24.34], [5.273, 7.003, 21.846], [5.273, 9.037, 23.085], [5.273, 11.071, 24.34], [7.034, 10.053, 21.84], [-0.006, -0.103, 18.757], [1.752, 2.974, 18.176], [1.755, 5.42, 16.767], [-0.002, 1.486, 16.552], [-0.005, 3.925, 15.166], [1.76, 0.903, 14.559], [1.762, 4.221, 11.206], [0.0, 1.135, 10.6], [0.0, 4.82, 9.211], [1.762, 2.652, 8.993], [1.762, 0.236, 7.599], [0.0, 3.248, 7.0]]}, "structure_after_dft": {"cell_A": [[3.523, 0.0, 0.0], [0.0, 6.103, 0.0], [0.0, 0.0, 31.34]], "symbols": ["Pt", "S", "S", "Pt", "S", "S", "Te", "Te", "W", "W", "Te", "Te", "Te", "Te", "W", "W", "Te", "Te"], "positions_A": [[3.516, 5.956, 22.963], [3.516, 7.991, 24.213], [5.278, 6.977, 21.722], [5.278, 9.009, 22.964], [5.278, 11.042, 24.211], [7.04, 10.022, 21.713], [-0.003, -0.048, 18.607], [1.758, 3.049, 18.022], [1.758, 5.477, 16.632], [-0.003, 1.551, 16.421], [-0.003, 3.981, 15.057], [1.759, 0.974, 14.44], [1.762, 4.221, 11.441], [0.0, 1.135, 10.816], [0.0, 4.82, 9.461], [1.762, 2.652, 9.238], [1.762, 0.236, 7.862], [0.0, 3.248, 7.261]]}}], "run_times": ["starting structure from the learned potential PET-MAD (18 atoms): 28 s on 16 vCPUs (Intel Xeon).", "r²SCAN+rVV10 relaxation in our DFT code (18 atoms): 75 s on 16 vCPUs (AMD EPYC).", "r²SCAN+rVV10 single point in our DFT code (18 atoms): 41 s on 16 vCPUs (AMD EPYC).", "r²SCAN+rVV10 single points on the whole and its two parts in our DFT code (18 atoms): 51 s on 16 vCPUs (Intel Xeon)."]}